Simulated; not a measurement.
{"formula": "SrRuO3", "space_group": "Pnma", "property": "core-level shift in X-ray photoemission", "of": {"line": "Ru 3d", "reference": "ruthenium, in space group 194"}, "method": {"name": "r²SCAN without spin–orbit coupling, with a core electron lifted to the Fermi level on one atom in a supercell of 40 atoms, and the valence electrons relaxed (ΔSCF). Our own script subtracts the reference crystal's result", "program": "VASP 6.6.1", "known_error": "Our only tests on magnets were ten lines of Fe, Co, Ni, NiO, Co₃Sn₂S₂, CuBi₂O₄ and VN (to which r²SCAN gives moments), of which divalent Cu's lay 1.5 eV below the measured one, and the others from 0.7 below to 0.4 above, while in ionic oxides without moments most lines were about 1 eV too high."}, "notes": ["A positive shift is a higher binding energy than the reference's. The initial-state part is from the level's depth in the ground state, and the screening part is positive where the hole is screened less well than in the reference. Satellites, vibrations and surfaces are left out.", "The level's depth is from the crystal's own cell, and the screening part from two runs of the supercell with the same settings, with the hole and without. There the hole's atom is a species of its own, and the others may have softer PAW files.", "The reference was calculated at its measured structure.", "The remaining notes are on the crystal's structure and ground state.", "Without a U, r²SCAN can turn an insulating oxide or halide with moments into a metal.", "r²SCAN can give a metal moments that are too large, or that the real one lacks, and can choose the wrong order."], "caution": "Some of these results are doubtful; see the notes after them.", "structure": {"cell": {"a": 5.544, "b": 7.846, "c": 5.579}, "sites": [["Sr", "4c", 0.0231, 0.25, 0.4966], ["Ru", "4a", 0, 0, 0], ["O", "4c", 0.4957, 0.25, 0.5564], ["O", "8d", 0.2208, 0.5294, 0.721]], "relaxed_in": "r²SCAN", "starting_structure": "a calculated one from the Materials Project"}, "values": {"binding_energy_from_the_fermi_level_eV": 280.96, "binding_energy_shift_eV": 0.96, "initial_state_part_eV": 1.38, "screening_part_eV": -0.42, "counted_from": "the Fermi level", "reference_counted_from": "the Fermi level"}, "ground_state": {"method": "r²SCAN", "program": "our DFT code", "energy_above_hull_meV_per_atom": 0, "magnetic_order": "ferromagnetic"}, "notes_on_the_results": {"notes": ["The spins were started in the crystal's ferromagnetic order. The reference, ruthenium, is calculated with no moments allowed, so any shift includes what the moments themselves do. The calculated moment on Ru, if it is real, would split the line into a multiplet. That is left out, since the level is averaged over both spins, so a spectrum's tallest peak may lie elsewhere. The hole changes its atom's valence moment from 1.1 to 0.3 μB. A real line then has satellites, and this is the energy of its best screened part.", "A magnetic oxide or halide that has no gap here may be a false metal, whose orbitals can rearrange throughout the supercell once the hole lowers the symmetry, and so make the hole too cheap. A cell of 20 atoms gives the same cost within 0.1 eV, which shows no sign of such a rearrangement. It doesn't tell whether the real crystal has a gap.", "The remaining notes are on the crystal's structure and ground state.", "The ground state leaves out spin–orbit coupling, which is strong on Ru, and can change or remove the moments, and with them the order and any gap."]}, "run_times": {"this_property": ["VASP, r²SCAN ground state with its core levels, 2 runs: 35 s (2 atoms, 9,216 k-points) and 8.6 min (20 atoms, 392 k-points, spin-polarised) on 16 vCPUs (AMD EPYC).", "VASP, r²SCAN ΔSCF core-level binding energy from a ground state and a core-hole run, 3 runs: from 7.2 min (36 atoms, 4×4×4 k-mesh) to 29 min (20 atoms, 96 k-points, spin-polarised) on 16 vCPUs, summing to 62 min.", "Together these used 19 vCPU-hours.", "Its runs, timed or not, include those on its reference."]}}